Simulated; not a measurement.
{"formula": "MgFe2AsO4", "space_group": "C2/c", "property": "altermagnetism and spin splitting", "method": {"name": "r²SCAN+U (U = 2.5 eV on Fe)", "program": "The DFT code and BoltzTraP2 26.3.1", "known_error": "Its classing of a given order agreed with a second analysis for all 137 antiferromagnets in our tests, and r²SCAN overstated the largest splitting by 40% in the one metal that we set against photoemission (Yang et al., arXiv:2405.12575)."}, "notes": ["These values belong to the calculated collinear order, which may well not be the real one, and another order would have others.", "A mean splitting is over a k-mesh with points where symmetry allows no splitting, which in our tests made it typically 5% too low, and can hide most of a small one.", "The remaining notes are on the crystal's structure and ground state.", "r²SCAN+U can choose the wrong magnetic order, or give one to a crystal that really has none."], "caution": "Some of these results are doubtful; see the notes after them.", "structure": {"cell": {"a": 8.174, "b": 8.754, "c": 6.127, "beta": 124.99}, "sites": [["Mg", "4c", 0.25, 0.25, 0], ["Fe", "4a", 0, 0, 0], ["Fe", "4d", 0.25, 0.25, 0.5], ["As", "4b", 0, 0.5, 0], ["O", "8f", 0.0179, 0.256, 0.5242], ["O", "8f", 0.2069, -0.0116, 0.3905]], "relaxed_in": "r²SCAN+U (U = 2.5 eV on Fe)", "starting_structure": "a calculated one from the Alexandria database"}, "values": {"is_altermagnet": true, "largest_spin_moment_within_a_sphere_μB": 3.35, "wave_type": "d", "mean_splitting_in_the_top_1_eV_of_filled_states_eV": 0.015, "mean_splitting_in_the_bottom_1_eV_of_empty_states_eV": 0.037, "largest_splitting_in_those_filled_states_eV": 0.087, "largest_spin_polarisation_of_a_current_percent": null, "is_clearly_below_other_sorts_of_order": false, "best_other_order_less_best_altermagnet_meV_per_magnetic_atom": -0.7}, "ground_state": {"method": "r²SCAN+U", "program": "dft", "energy_above_hull_meV_per_atom": 409, "magnetic_order": "antiferromagnetic"}, "notes_on_the_results": {"notes": ["In the calculated order, spins are parallel out to 2.99 Å, and opposed in all of the Fe1–Fe1 pairs at 3.06 Å and in all of the Fe1–Fe2 pairs at 3.34 Å. An element's sites are numbered as they come in the structure. The real crystal's pattern can be another.", "It is an altermagnet, of d-wave type. No translation or inversion takes one spin's atoms to the other's, but a twofold rotation does. So the two spins' bands are split, with a sign that changes across two surfaces through Γ. Of the orders that were searched, the best that isn't an altermagnet lies within 1 meV per Fe of it, which is too close to rank. That compares the best order of each sort on the structure and k-points of the search's rougher runs, and so leaves out what each gains by relaxing. An order that alternates from cell to cell is no altermagnet. For each of the 5 distinct ways to double the cell, the one that is most like this order was also run, with no atom moved from this order's own relaxed structure. The lowest of those, which alternates across the (110) planes, lies within 1 meV per Fe of it, which is too close to rank. The energy that is given for the best other order counts the lowest of the doubled cells too.", "The splittings leave out spin–orbit coupling, and are between each band and the same band of the other spin at its k-point. The largest splitting found in the top 1 eV of the filled states is 0.087 eV, between −1.08 and −0.99 eV from the Fermi level, at a point near k = (0, 0.22, 0.38). Bands are paired in order of energy, which understates a splitting where they cross. By BoltzTraP2, at 300 K and with one relaxation time for both spins, a current is polarised by 1% at most, which is less than the k-mesh resolves. The k-mesh may not resolve this, with under 0.05 states per eV per atom at the Fermi level. The figure isn't given as a value. Here k is in the reciprocal axes of the conventional cell.", "The remaining notes are on the crystal's structure and ground state.", "The crystal comes out as a metal with its U, which suits insulators: a U favours moments, and an order of charges or orbitals that would open a gap can be missed."]}, "run_times": {"this_property": ["BoltzTraP2, band interpolation and Boltzmann transport for one spin (16 atoms, 2 bands, 325 irreducible k-points): 2 s on 16 vCPUs (Intel Xeon).", "r²SCAN+U single point, 6 runs (spin-polarised): from 22 s (16 atoms, 128 k-points) to 45 s (32 atoms, 64 k-points) on 16 vCPUs (AMD EPYC), summing to 3.7 min.", "Together these used 59 vCPU-minutes."]}}